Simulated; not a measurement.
{"formula": "CoPt2Te6", "space_group": "P-31m", "property": "one free layer's structure and bands, and the energy to peel it off the crystal", "method": {"name": "r²SCAN+rVV10", "program": "dft", "known_error": "In our tests its exfoliation energies lay within the wide scatter of measurements for three crystals and 35% under the one measurement for a fourth, and of gapless layers only graphene has been compared, whose work function it put 0.3 eV too low."}, "notes": ["Energies are for each Å² that the layer has in the crystal.", "The layer's values leave out spin–orbit coupling.", "The shortest contact between the crystal's layers is Te–Te.", "The layer was relaxed with about 14 Å of vacuum between its images, keeping its symmetry, and wasn't tested for distortions or unstable vibrations. Its cell is converged to about 0.3% by its stress, with any steps made between relaxations in fixed cells.", "The space group and the ground state are the bulk crystal's, as are the sizes of the errors in the later notes, though their warnings about the method hold for the layer too."], "values": {"exfoliation_energy_meV_per_Å2": 35.5, "exfoliation_energy_meV_per_atom": 161, "layer_band_gap_eV": 0.0, "layer_states_at_fermi_level_per_eV_per_atom": 0.24, "layer_work_function_eV": 5.05, "layer_magnetic_order": "none", "layer_thickness_between_outermost_nuclei_Å": 2.88, "layer_strain_when_freed_percent": -3.6, "layer_spacing_in_the_crystal_Å": 5.33, "shortest_contact_between_layers_Å": 3.45}, "structure": {"free_layer": {"layer_group_in_its_standard_setting": "p-31m", "cell": {"a": 6.618, "b": 6.618, "gamma": 120.0}, "columns": ["element", "x", "y", "height_Å"], "atoms": [["Co", 0.0, 0.0, 0.0], ["Pt", 0.3333, 0.6667, 0.0], ["Pt", 0.6667, 0.3333, 0.0], ["Te", 0.0, 0.3186, -1.439], ["Te", 0.3186, 0.0, -1.439], ["Te", 0.6814, 0.6814, -1.439], ["Te", 0.0, 0.6814, 1.439], ["Te", 0.3186, 0.3186, 1.439], ["Te", 0.6814, 0.0, 1.439]], "relaxed_in": "r²SCAN+rVV10"}, "bulk_crystal": {"cell": {"a": 6.863, "c": 5.328}, "sites": [["Co", "1a", 0, 0, 0], ["Pt", "2c", "1/3", "2/3", 0], ["Te", "6k", 0.3194, 0, 0.2497]], "relaxed_in": "r²SCAN+rVV10", "starting_structure": "a guess, made by putting other elements into another crystal's structure, and relaxing or resizing it with learned potentials"}}, "ground_state": {"method": "r²SCAN+rVV10", "program": "dft", "energy_above_hull_meV_per_atom": 0, "magnetic_order": "none"}, "run_times": {"this_property": ["r²SCAN+rVV10 single point, 9 runs (9 atoms): from 11 s to 35 s (both of those: 832 k-points) on 16 vCPUs (AMD EPYC), summing to 2.8 min.", "r²SCAN+rVV10 single point, 2 runs (9 atoms, cell with vacuum): 16 s (64 k-points) and 17 s (81 k-points) on 4 vCPUs (AMD EPYC).", "r²SCAN+rVV10 relaxation in a fixed cell, 5 runs (9 atoms, 64 k-points, cell with vacuum, 5 steps): 9 to 15 s each on 16 vCPUs (AMD EPYC), summing to 58 s.", "r²SCAN+rVV10 single point with band energies (9 atoms, 81 k-points, bands at 50 k-points, cell with vacuum): 15 s on 16 vCPUs (AMD EPYC).", "Together these used 67 vCPU-minutes."]}}